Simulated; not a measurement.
{"formula": "Rb2HgUCl6", "space_group": "P2_1/m", "property": "magnetic ground state among collinear orders", "method": {"name": "r²SCAN+rVV10", "program": "dft", "known_error": "On compounds of Ce, Yb and the actinides in our tests, it told rightly whether a magnet has a net moment or is an antiferromagnet in 29 of 41, and gave moments to 30 of 43 that have no magnetic order. Its competing phases and elements may have used any of our builds. Put on one zero, their energies agreed within 0.13 meV per atom in nine of ten, but about one magnetic run in fifty ended in another state."}, "notes": ["The moments are spins alone, and a site's is that within a sphere whose radius is about 0.4 of its atom's shortest bond.", "The values with spin–orbit coupling rest on a further run, with no atom moved and the spins started along c. All the others leave it out. A small change in an actinide's spin doesn't show that the coupling matters little.", "The moments on uranium are the spins alone, without the orbital moment, which opposes the spin and is usually as large or larger. The real moments on uranium, and their order, may be quite different, or they may vanish.", "r²SCAN puts the filled 5f levels of uranium too high and the empty ones too low, so the real gap may be much wider than r²SCAN's, as it was by 1.5 to 2 eV in our tests of three dioxides.", "With spin–orbit coupling a gap in r²SCAN+rVV10 is usually too narrow, so it needn't be nearer the real one than the gap without."], "caution": "Some of these results are doubtful; see the notes after them.", "structure": {"cell": {"a": 8.632, "b": 7.17, "c": 11.346, "beta": 105.33}, "sites": [["Rb", "2e", 0.179, 0.25, 0.0743], ["Rb", "2e", 0.2604, 0.25, 0.5654], ["Hg", "2e", 0.5985, 0.25, 0.146], ["U", "2e", 0.8253, 0.25, 0.706], ["Cl", "2e", 0.7992, 0.25, 0.932], ["Cl", "2e", 0.8488, 0.25, 0.4803], ["Cl", "4f", 0.0549, 0.003, 0.7755], ["Cl", "4f", 0.3942, 0.0105, 0.3434]], "relaxed_in": "r²SCAN+rVV10", "starting_structure": "a calculated one from the Alexandria database"}, "values": {"magnetic_order": "ferromagnetic", "kind_of_order_is_decided_in_this_method": false, "net_moment_μB_per_formula_unit": 2.0, "magnetisation_T": 0.069, "site_moments_μB": {"U": 1.87}, "with_spin_orbit": {"sizes_of_spin_moments_μB": {"U": 1.75}, "net_spin_moment_μB_per_formula_unit": 1.89}, "without_it_on_the_same_k_points": {"sizes_of_spin_moments_μB": {"U": 1.87}, "net_spin_moment_μB_per_formula_unit": 2.0}, "list_of_orders": [{"order": "spins opposed in none of the U–U pairs at 7.16 Å, all at 7.24 Å and none at 7.47 Å", "energy_meV_per_magnetic_atom": 0.0}, {"order": "parallel spins", "energy_meV_per_magnetic_atom": 0}, {"order": "spins opposed in none of the U–U pairs at 7.16 Å, none at 7.24 Å and all at 7.47 Å", "energy_meV_per_magnetic_atom": 0.1}, {"order": "spins opposed in half of the U–U pairs at 7.16 Å, none at 7.24 Å and none at 7.47 Å", "energy_meV_per_magnetic_atom": 0.1}]}, "ground_state": {"method": "r²SCAN+rVV10", "program": "dft", "energy_above_hull_meV_per_atom": 78}, "notes_on_the_results": {"notes": ["By their coarse meshes of k-points, the list's energies can be several meV off.", "The crystal's relaxation began in space group Pmmn with 20 atoms in the primitive cell, and didn't keep that symmetry.", "A partly filled 5f shell has several states in r²SCAN, and a calculation can end in one that is up to 0.1 eV per atom above the lowest, with another gap and another ranking of the magnetic orders. An order of the 5f electrons can distort a crystal far more here than it really does: in our tests it strained a cubic one by 3.5%. In our tests against measurement, r²SCAN bound uranium's fluorides and chlorides too strongly, by 0.06 to 0.24 eV per atom, and most at its highest valences.", "The magnetic order is undecided, since the lowest states are too close to rank with confidence. One of them has opposed spins and no net moment, and the values are for another. The spins lie 7.2 Å or more apart and hardly couple, so they would be paramagnetic at all but the lowest temperatures.", "This is the lowest state found from 26 collinear starts. The list's distances and energies, per U, are from rougher runs with fewer k-points, on one structure close to the final one. In the rougher runs, an opposed order at +0.1 meV per U has a gap in r²SCAN+rVV10 that is 0.06 eV wider than parallel spins'. The list leaves out further states, from +0.1 up.", "The states in the list of orders may have different fillings of the f orbitals, and much of their differences in energy may not be a coupling of the spins.", "Parallel spins gain 429 meV per U by a distortion that changes the crystal's symmetry, to which an opposed order led. Much of that gain may come from another filling of the f orbitals, and not from the atoms' moves."]}}